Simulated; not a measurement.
{"formula": "Ca2Cu4ZnGe3", "space_group": "P-4m2", "property": "orbital make-up of the electronic states", "method": {"name": "r²SCAN, with Löwdin's projections of the states", "program": "our DFT code", "known_error": "In our tests on 61 crystals, our DFT code and VASP agreed within 0.05 eV on a centre and 1 point on a share nine times in ten, but another choice of orbitals often changes a share by 10 to 60% of itself, and typically moves a centre by 0.1 eV, or by 0.3 for an early metal's d and 0.7 for a metal's p."}, "notes": ["Our DFT code projects the states on free atoms' orbitals, made orthogonal by Löwdin's method, and our own script averages over energy, so counts and shares are approximate.", "A shell's centre is the mean energy of the middle 80% of its filled states, over all its element's atoms, and its marks are the means around their 10% and 90% points. Its count includes its share of the bonds, so a formally empty shell has one too.", "In our tests against measurement (in arXiv:1505.05245 and arXiv:2007.11150), r²SCAN put the d states of Zn and Cd 1.6 to 3.2 eV too high.", "Energies are from the Fermi level, and states are counted down to −12 eV, or −17 for Zn 3d, Ge 4s and Ge 4p. A shell may have gaps between its marks, so its centre is a mean and needn't be a level. Weight in a distant band can pull a mark far out, and the centre too.", "Densities of states are of both spins, and are converged to about 5%, except beside narrow peaks and in dips. Those at the Fermi level are averaged over about 0.1 eV, so beside a steep edge they take in its tail.", "The rest of the states lies in shells that aren't named, such as most elements' outer s, or in no orbital, as between the atoms. Most metals' empty p shells aren't projected on, so their neighbours' counts and shares take in part of that weight.", "The empty d shell of Ca is projected on for the shares, and not for the counts.", "The d shell of Ca is wide enough to take in part of the neighbours' states, so its weight at the Fermi level can be too high."], "values": {"filled_shells": {"Cu 3d": {"electrons_per_atom": 9.7, "centre_eV": -3.4, "lower_mark_eV": -4.3, "upper_mark_eV": -2.4}, "Zn 3d": {"electrons_per_atom": 10.0, "centre_eV": -7.55, "lower_mark_eV": -7.6, "upper_mark_eV": -7.3}, "Ge 4s": {"electrons_per_atom": 1.6, "centre_eV": -8.75, "lower_mark_eV": -10.3, "upper_mark_eV": -3.0}, "Ge 4p": {"electrons_per_atom": 3.7, "centre_eV": -2.89, "lower_mark_eV": -5.5, "upper_mark_eV": -0.5}}, "states_at_the_fermi_level_per_eV_per_atom": 0.39, "mean_states_per_eV_per_atom_in_ranges_from_the_fermi_level": {"−1.5 to 0 eV": 0.45, "−0.3 to 0 eV": 0.42, "0 to 0.3 eV": 0.37, "0 to 1.5 eV": 0.3}, "shares_at_the_fermi_level_percent": {"Ge 4p": 39, "Ca 3d": 23, "Cu 3d": 13, "Ge 4s": 2, "the rest": 23}, "states_at_the_fermi_level_per_eV_per_atom_of_its_element": {"Ca 3d": 0.44, "Cu 3d": 0.13, "Zn 3d": 0.009, "Ge 4s": 0.032, "Ge 4p": 0.51}}, "structure": {"cell": {"a": 4.116, "c": 10.084}, "sites": [["Ca", "2g", 0, 0.5, 0.2451], ["Cu", "1a", 0, 0, 0], ["Cu", "1b", 0.5, 0.5, 0], ["Cu", "2g", 0, 0.5, 0.6324], ["Zn", "1c", 0.5, 0.5, 0.5], ["Ge", "1d", 0, 0, 0.5], ["Ge", "2g", 0, 0.5, 0.8687]], "relaxed_in": "r²SCAN", "starting_structure": "a calculated one from the Alexandria database"}, "ground_state": {"method": "r²SCAN", "program": "our DFT code", "energy_above_hull_meV_per_atom": 34, "magnetic_order": "none"}, "notes_on_the_results": {"notes": ["Within 1.5 eV of the Fermi level the density of states, per eV and atom and averaged over about 0.1 eV, is highest (0.50) at −0.80 eV. Within 1.5 eV of the Fermi level it is lowest (0.22) at +1.45 eV."]}, "run_times": {"this_property": ["Our DFT code, r²SCAN single point with density of states, 2 runs (10 atoms, 324 k-points, 1,792-point k-mesh for the density of states): 28 to 36 s each on 16 vCPUs (AMD EPYC).", "Of these, the runs added for the analysis of the shells (methods run: r²SCAN) used 9.6 vCPU-minutes.", "Of these, the runs added for the analysis of the Fermi level (methods run: r²SCAN) used 7.5 vCPU-minutes.", "A calculation may also rest on runs that weren't added for it."]}}